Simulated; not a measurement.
{"formula": "Li2CuSiO4", "space_group": "I-42m", "property": "magnetic ground state among collinear orders", "method": {"name": "r²SCAN", "program": "dft", "known_error": "On insulators without a U in our tests, it told rightly whether a magnet has a net moment or is an antiferromagnet in 124 of 135, missed measured ordered moments by 0.4 μB on average, and gave an order to 9 of 22 that really have none. Its competing phases and elements may have used any of our builds. Put on one zero, their energies agreed within 0.13 meV per atom in nine of ten, but about one magnetic run in fifty ended in another state."}, "notes": ["The moments are spins alone, and a site's is that within a sphere whose radius is about 0.4 of its atom's shortest bond."], "caution": "Some of these results are doubtful; see the notes after them.", "values": {"magnetic_order": "antiferromagnetic", "kind_of_order_is_decided_in_this_method": true, "net_moment_μB_per_formula_unit": 0.0, "site_moments_μB": {"Cu": [0.66, -0.66], "O": [0.06, -0.06]}, "list_of_orders": [{"order": "the ground state's order (spins opposed in half of the Cu–Cu pairs at 4.37 Å and half at 5.20 Å)", "energy_meV_per_magnetic_atom": -3.9}, {"order": "spins opposed in all of the Cu–Cu pairs at 4.37 Å and half at 5.20 Å", "energy_meV_per_magnetic_atom": -0.3}, {"order": "parallel spins", "energy_meV_per_magnetic_atom": 0}, {"order": "spins opposed in none of the Cu–Cu pairs at 4.37 Å and all at 5.20 Å", "energy_meV_per_magnetic_atom": 0.8}]}, "structure": {"cell": {"a": 4.367, "c": 8.359}, "sites": [["Li", "4d", 0, 0.5, 0.25], ["Cu", "2a", 0, 0, 0], ["Si", "2b", 0, 0, 0.5], ["O", "8i", 0.2183, 0.2183, 0.3894]], "relaxed_in": "r²SCAN", "starting_structure": "a calculated one from the Materials Project"}, "ground_state": {"method": "r²SCAN", "program": "dft", "energy_above_hull_meV_per_atom": 52}, "notes_on_the_results": {"notes": ["By their coarse meshes of k-points, the list's energies can be several meV off.", "Another structure of this formula, one from the Materials Project in space group Pnma, lies 5 meV per atom below the crystal.", "Spins are opposed in half of the Cu–Cu pairs at 4.37 Å and in half at 5.20 Å. The spins form alternating (101) layers, 3.9 Å apart.", "This is the lowest state found from five collinear starts. The list's distances and energies, per Cu, are from rougher runs with fewer k-points, on the structure relaxed from parallel spins. With the full k-points, and relaxed only where that promised a gain, this state lies 3.9 meV per Cu below parallel spins. Relaxing this order promised next to no gain, so its structure is the one to which the parallel start relaxed. The list leaves out the state without moments, which lies at +377.", "Without a U, the gap in r²SCAN of a compound with moments on an open d shell can be several times too narrow."]}}